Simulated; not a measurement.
{"formula": "NiGaS2", "space_group": "I2_12_12_1", "property": "lattice thermal conductivity", "of": {"temperature_K": 300}, "method": {"name": "the phonons' Boltzmann equation with three-phonon, four-phonon and isotope scattering but none by electrons or spins, and wave-like tunnelling between branches, on forces from r²SCAN", "program": "The DFT code, phono3py 4.13 and FourPhonon 1.3, with our own scripts for the force constants", "known_error": "In our test of r²SCAN near 300 K on 44 crystals that are bonded in three dimensions, it lay typically 13% above single crystals' measured values and 50% above polycrystals', and one in ten was off by a factor of 2. None of those was a metal or a magnet, or held hydrogen."}, "notes": ["The crystal is taken as perfectly ordered, and any mixing of its elements on one kind of site, as in a solid solution, would usually lower the conductivity, and greatly if their masses differ widely.", "The conductivity is a mean over directions, for the perfect lattice as it is at 0 K, whether or not that survives to this temperature.", "The force constants were fitted to the forces in 86 randomly displaced supercells, without the long-range forces of Born charges, which need a gap.", "In r²SCAN the crystal has no gap, or one of under 0.1 eV. Heat that electrons carry, which is most of a good metal's, is left out, and so is their scattering of phonons. In our test, InAs, InSb and black phosphorus, whose calculated gaps are under 0.1 eV, came within 13% of their measured conductivities. Cu, TiC and θ-TaN came within 15% of the lattice's part in published calculations that have that scattering, but W was 4 times as high. Al was about 2 to 3.5 times as high as published even without it. TiN, HfN, TaC and NbC, which were checked for their high values, were 4 to 9 times as high as published lattice parts.", "The strongest bonds set the cubic forces' share, which says little of a loosely held atom.", "The carriers' medians are weighted by the heat that each mode carries, and that of the free path needn't be the product of the other two. These medians follow whichever modes still carry the heat, so more scattering can raise them.", "Branches are counted from the lowest at each wavevector.", "The phonons' mesh has 1,210 wavevectors, and a listed mode's share of the heat is that of all its equivalent wavevectors together. The modes nearest Γ also stand for the longer waves that the mesh misses, so their shares, and those of the lowest frequencies, depend on the mesh.", "Tunnelling between branches is in the conductivity, and is left out of the shares of the heat and of the medians.", "An element's sites are numbered in the order in which the structure lists them.", "The heat capacity and the diffusivity too are the vibrations' alone.", "The supercells' electrons are smeared by 0.2 eV, which weakens any anomaly that comes from the Fermi surface.", "Wavevectors q are in the reciprocal axes of the conventional cell.", "The remaining notes are on the crystal's structure and ground state.", "Without a U, r²SCAN can turn an insulating sulfide or selenide with moments into a metal, as r²SCAN did GaV₄S₈ in our tests, though most such metals had no gap in HSE06 either.", "r²SCAN can give a metal moments that are too large, or that the real one lacks, and can choose the wrong order."], "structure": {"cell": {"a": 5.136, "b": 5.424, "c": 10.315}, "sites": [["Ni", "4c", 0, 0.25, 0.1147], ["Ga", "4c", 0, 0.25, 0.6283], ["S", "4a", 0.7688, 0, 0.25], ["S", "4b", 0.25, 0.9999, 0]], "relaxed_in": "r²SCAN", "starting_structure": "a calculated one from the Alexandria database"}, "values": {"conductivity_W_per_m_K": 3.8, "conductivity_by_axis_W_per_m_K": {"a": 4.0, "b": 3.6, "c": 3.8}, "isotopically_pure_conductivity_W_per_m_K": 3.9, "conductivity_in_100_nm_grains_W_per_m_K": 2.6, "conductivity_by_axis_within_one_100_nm_grain_W_per_m_K": {"a": 2.7, "b": 2.7, "c": 2.4}, "frequency_below_which_heat_is_carried_in_100_nm_grains_cm-1": {"50%": 68, "90%": 134}, "percent_of_heat_by_the_lowest_three_branches_in_100_nm_grains": 64, "lattice_thermal_diffusivity_mm2_per_s": 1.9, "isochoric_heat_capacity_MJ_per_m3_K": 2.06, "heat_carriers": {"median_free_path_nm": 28, "median_speed_km_per_s": 2.5, "median_lifetime_ps": 10, "percent_of_heat_capacity_that_carries_half_the_heat": 0.93}, "frequency_below_which_heat_is_carried_cm-1": {"50%": 56, "90%": 118}, "percent_of_heat_by_frequency_cm-1": {"0 to 20": 8, "20 to 40": 26, "40 to 60": 22, "60 to 80": 17, "80 to 100": 12, "100 to 120": 6, "120 to 140": 4, "140 to 160": 2, "over 160": 4}, "percent_of_heat_by_branch": {"1": 19, "2": 24, "3": 32, "4": 7, "5": 3, "6": 3, "7 to 24": 13}, "modes_that_carry_the_most_heat": [{"branch": 3, "at": "q = (0, 0, 1/5)", "equivalent_wavevectors": 2, "frequency_cm-1": 33, "speed_km_per_s": 5.0, "lifetime_ps": 99, "percent_of_heat": 6.5}, {"branch": 3, "at": "q = (1/11, 0, 0)", "equivalent_wavevectors": 2, "frequency_cm-1": 29, "speed_km_per_s": 4.8, "lifetime_ps": 75, "percent_of_heat": 4.0}, {"branch": 3, "at": "q = (0, 1/11, 0)", "equivalent_wavevectors": 2, "frequency_cm-1": 30, "speed_km_per_s": 5.3, "lifetime_ps": 57, "percent_of_heat": 3.4}, {"branch": 3, "at": "q = (1/11, 0, 1/5)", "equivalent_wavevectors": 4, "frequency_cm-1": 48, "speed_km_per_s": 5.1, "lifetime_ps": 25, "percent_of_heat": 2.7}, {"branch": 3, "at": "q = (1/11, 1/11, 0)", "equivalent_wavevectors": 4, "frequency_cm-1": 45, "speed_km_per_s": 5.3, "lifetime_ps": 20, "percent_of_heat": 2.2}, {"branch": 1, "at": "q = (1/11, 0, 1/5)", "equivalent_wavevectors": 4, "frequency_cm-1": 18, "speed_km_per_s": 2.1, "lifetime_ps": 110, "percent_of_heat": 2.0}, {"branch": 3, "at": "q = (1/11, 1/11, 1/5)", "equivalent_wavevectors": 8, "frequency_cm-1": 57, "speed_km_per_s": 5.0, "lifetime_ps": 11, "percent_of_heat": 1.9}, {"branch": 2, "at": "q = (1/11, 0, 0)", "equivalent_wavevectors": 2, "frequency_cm-1": 20, "speed_km_per_s": 3.3, "lifetime_ps": 68, "percent_of_heat": 1.8}], "heat_capacity_weighted_anharmonic_linewidth_percent_of_frequency": 1.8, "cubic_forces_at_classical_thermal_displacements_percent_of_harmonic": 21, "four_phonon_percent_of_heat_carrying_phonons_scattering": 13, "tunnelling_percent_of_conductivity": 3}, "ground_state": {"method": "r²SCAN", "program": "dft", "energy_above_hull_meV_per_atom": 48, "magnetic_order": "ferromagnetic"}, "notes_on_the_results": {"notes": ["The forces are those of the ferromagnetic state that was calculated, at 0 K. Its spins then have less symmetry than the crystal, so the fit averages the force constants over their domains, and misses the harmonic forces by 2.7%. Heat that the spins carry is left out, and so is their scattering of phonons. That scattering would lower the lattice's part, above all where the spins are disordered.", "The conductivity would be 17% higher without four-phonon scattering, and unchanged in the relaxation-time approximation.", "Our own correction for the longest sound waves, which phono3py's mesh samples poorly, gives 13% of the conductivity.", "The grains' walls are taken to scatter every phonon. The conductivity in grains includes 0.13 W/(m K) of tunnelling, which was calculated again with the walls' scattering added to the modes' widths. The values by axis within one grain include tunnelling.", "Tunnelling isn't calculated again for the mean values without four-phonon scattering and with one isotope of each element, but is held at 0.13 W/(m K).", "By the fitted force constants, the lowest optical mode at Γ is 72 cm⁻¹, with 69% of its kinetic energy on Ni, 19% on S (11% on S1) and 12% on Ga; and the lowest mode of the waves that double the cell, at q = (0, 1/2, 1/2), is 62 cm⁻¹, with 41% of its kinetic energy on Ga, 34% on Ni and 25% on S (15% on S2 and 10% on S1). A mode can be low because its atoms are heavy, so these shares needn't show which atom is held most loosely.", "A separate calculation of its harmonic spectrum, by frozen waves, found no imaginary mode at its own wavevectors.", "The remaining notes are on the crystal's structure and ground state.", "The crystal's relaxation began in space group I-42d with 8 atoms in the primitive cell, and didn't keep that symmetry."]}, "run_times": {"this_property": ["Drawing of randomly displaced supercells: 2 s on 4 vCPUs (AMD EPYC).", "r²SCAN single point, 90 runs (spin-polarised): from 27 s (48 atoms, 16 k-points) to 6.8 min (80 atoms, 18 k-points) on 16 vCPUs, summing to 3.3 h.", "phono3py and FourPhonon, phonon Boltzmann transport with three-phonon scattering and randomly sampled four-phonon processes, after a fit of force constants to given forces (8 atoms, 1,210 three-phonon q-points): 3.2 min on 16 vCPUs (AMD EPYC).", "Together these used 53 vCPU-hours."]}}